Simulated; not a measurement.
{"conductor": "TiSi2 (C54)", "space_group": "Fddd (70)", "shape": "a free-standing (001) film", "atoms_in_the_bare_cut's_repeat": "Ti14Si28", "cover_on_the_upper_face": "O", "nominal_thickness_nm_at_r²SCAN's_lattice": 2.98, "series": ["The (001) films of TiSi2 (C54), with O on the upper face", "Covers on the 2.98 nm (001) film of TiSi2 (C54)"], "about": "The ballistic conductance counts the channels that are open along the current, with the atoms at rest. It's the most that this perfect periodic structure could pass, with ideal contacts, and isn't a resistivity: a real line conducts far less once it's longer than a mean free path, and roughness can scatter its surface's states most.", "method": "Plane-wave PAW DFT in VASP, in r²SCAN, PBEsol and RPBE, at 450 eV, with the datasets O, Si and Ti_pv, about 13 Å of vacuum and no dipole correction. The structure is r²SCAN's, and in PBEsol and RPBE it's scaled evenly to that method's own bulk volume, without being relaxed again. The self-consistent run, which gives the work function, has a Gaussian smearing of 0.06 eV, and k-points that span 60 Å or more. In its fixed potential we took the bands and their slopes at 240 k-points in r²SCAN. Our own script then continued each level linearly across its cell of that mesh, found the chemical potential at 300 K, and averaged the number of open channels over the electrons' energies. The bulk's values are calculated likewise, along the same direction. The nominal thickness is that of a layer that holds the conductor's atoms at the bulk's mean volume for an atom. The adsorption energy is over the bare film and half of a molecule of O2, at 0 K and with no zero-point energy, so a negative one binds. 1 fΩ m² is 10⁻¹⁵ Ω m², and one quantum is 77.5 µS.", "structure_found_by": "It's a flat cut through the crystal. It keeps r²SCAN's bulk lattice along its plane, in the shortest repeat. PBEsol relaxed all its atoms, both as cut and from a shaken start with no symmetry. The shaken one ended no lower, to within 11 meV, so r²SCAN then relaxed the other. Longer repeats and other packings weren't searched, so it needn't be the lowest form, and a real film might reconstruct or break up. One O atom in each repeat was then set on the upper face at 6 places in turn, and the whole film was shaken and relaxed in PBEsol. Those ended up to 0.87 eV apart, and r²SCAN relaxed the lowest, in any symmetry that it nearly had and that cost it no energy. It did the same for the next that was over 0.02 eV higher, and this is the lower of the two. Other coverages, other orders and starts beneath the face weren't tried. The cover has one atom in each repeat of the bare film, or 5.1 per nm². It's perfectly ordered, so it changes the bands but scatters nothing. Its atoms lie 4.8 Å apart, in rows that are 4.1 Å apart and run at 0° to [1-10] and 60° to [100]. r²SCAN's relaxation has 0.1 eV of smearing, and k-points that span 40 Å or more. With those it also tried a start with parallel moments and one with mixed signs. No moment of 0.1 μB stayed that lowers the cell by 3 meV, so the final runs start with no spin.", "tests": "Our sums gave free electrons' exact conductance within 1% in one, two and three dimensions, but they can miscount at a node or a small gap, usually upwards, unless the mesh there is very fine. Several metals' bulk conductances are within about 1% of those that a second code, our DFT code, gave by another method, and CoSi's and CuAl2's within 3%. A finer mesh moved most tested bulks' by at most about 1%. In seven films, of Cu, Ru, Mo, NiAl, MoP, CoSi and NbAs, a cutoff of 600 eV, 5 Å more vacuum, denser k-points or a finer mesh for the bands moved r²SCAN's conductance by at most 1.1%, its excess energy by 0.4% and its work function by 0.03 eV (0.7%). ", "lab_check": "The conductance hasn't been checked against measurements. The work functions missed our check, on 24 clean faces of ten elements, in films of 1.5 nm or more, against Derry, Kern and Worth's recommended values (as arXiv:1902.07811 quotes them). On average r²SCAN's were 0.28 eV (5.9%) off, PBEsol's 0.20 eV (4.2%) and RPBE's 0.41 eV (8.7%), mostly too low, where our mark was 5%. Their changes between faces were 38 to 43% off, against a mark of 35%, though about 89% had the right sign.", "results": {"r²SCAN": {"ballistic_conductance_along": {"[1-10]": {"in_quanta_of_2e2_over_h_per_nm_of_width": 18.1, "per_area_of_the_cross_section_per_fOhm_m2": 0.471, "the_bulk's_per_fOhm_m2": 0.622, "over_the_bulk's": 0.758, "over_the_bare_film's": 1.01, "quanta_with_the_chemical_potential_shifted_by_eV": {"-0.2": 21.3, "-0.1": 19.0, "+0.1": 17.1, "+0.2": 16.7}, "conductivity_over_the_bulk's_if_all_states_had_one_lifetime": 0.544}, "[100]": {"in_quanta_of_2e2_over_h_per_nm_of_width": 21.1, "per_area_of_the_cross_section_per_fOhm_m2": 0.547, "the_bulk's_per_fOhm_m2": 0.669, "over_the_bulk's": 0.818, "over_the_bare_film's": 1.0, "quanta_with_the_chemical_potential_shifted_by_eV": {"-0.2": 24.8, "-0.1": 22.5, "+0.1": 20.2, "+0.2": 19.3}, "conductivity_over_the_bulk's_if_all_states_had_one_lifetime": 0.639}}, "density_of_states_at_the_chemical_potential_per_eV_and_atom_of_the_conductor": 0.389, "the_bulk's_density_of_states": 0.356, "mean_of_the_two_faces'_work_functions_eV": 3.76, "adsorption_energy_eV_per_atom": -3.67}, "PBEsol": {"lengths_scaled_by": 0.9958, "ballistic_conductance_along": {"[1-10]": {"in_quanta_of_2e2_over_h_per_nm_of_width": 18.0, "per_area_of_the_cross_section_per_fOhm_m2": 0.47, "the_bulk's_per_fOhm_m2": 0.624, "over_the_bulk's": 0.753, "over_the_bare_film's": 0.998, "quanta_with_the_chemical_potential_shifted_by_eV": {"-0.2": 21.2, "-0.1": 19.1, "+0.1": 16.9, "+0.2": 16.3}, "conductivity_over_the_bulk's_if_all_states_had_one_lifetime": 0.535}, "[100]": {"in_quanta_of_2e2_over_h_per_nm_of_width": 20.9, "per_area_of_the_cross_section_per_fOhm_m2": 0.546, "the_bulk's_per_fOhm_m2": 0.672, "over_the_bulk's": 0.812, "over_the_bare_film's": 0.999, "quanta_with_the_chemical_potential_shifted_by_eV": {"-0.2": 24.9, "-0.1": 22.7, "+0.1": 19.7, "+0.2": 19.0}, "conductivity_over_the_bulk's_if_all_states_had_one_lifetime": 0.63}}, "density_of_states_at_the_chemical_potential_per_eV_and_atom_of_the_conductor": 0.415, "the_bulk's_density_of_states": 0.38, "mean_of_the_two_faces'_work_functions_eV": 3.83, "adsorption_energy_eV_per_atom": -3.59}, "RPBE": {"lengths_scaled_by": 1.0101, "ballistic_conductance_along": {"[1-10]": {"in_quanta_of_2e2_over_h_per_nm_of_width": 18.0, "per_area_of_the_cross_section_per_fOhm_m2": 0.463, "the_bulk's_per_fOhm_m2": 0.613, "over_the_bulk's": 0.756, "over_the_bare_film's": 0.988, "quanta_with_the_chemical_potential_shifted_by_eV": {"-0.2": 21.2, "-0.1": 19.1, "+0.1": 17.2, "+0.2": 16.6}, "conductivity_over_the_bulk's_if_all_states_had_one_lifetime": 0.533}, "[100]": {"in_quanta_of_2e2_over_h_per_nm_of_width": 21.2, "per_area_of_the_cross_section_per_fOhm_m2": 0.544, "the_bulk's_per_fOhm_m2": 0.661, "over_the_bulk's": 0.822, "over_the_bare_film's": 0.997, "quanta_with_the_chemical_potential_shifted_by_eV": {"-0.2": 24.7, "-0.1": 22.6, "+0.1": 20.4, "+0.2": 19.4}, "conductivity_over_the_bulk's_if_all_states_had_one_lifetime": 0.638}}, "density_of_states_at_the_chemical_potential_per_eV_and_atom_of_the_conductor": 0.443, "the_bulk's_density_of_states": 0.397, "mean_of_the_two_faces'_work_functions_eV": 3.67, "adsorption_energy_eV_per_atom": -3.14}}, "agreement_on_the_conductance_per_area": {"[1-10]": {"range_across_methods_as_percent_of_their_mean": 2, "it_is": "below the bulk's in every method"}, "[100]": {"range_across_methods_as_percent_of_their_mean": 1, "it_is": "below the bulk's in every method"}}, "inside_the_film": {"about": "In r²SCAN. The shares of the conductance along [1-10] weigh each state by its projections on the atoms' spheres, which favour d orbitals.", "layers": 14, "spacings_of_the_top_layers_in_the_bulk_and_here_A": [[2.131, 2.123], [2.131, 2.142], [2.131, 2.126]], "the_cover": {"atoms_per_nm2": 5.1, "height_over_the_conductor's_highest_atom_A": 0.8, "bonds_within_1.25_times_its_shortest_A": {"Si": [1.76, 1.78]}, "percent_of_the_conductance": 0.5}, "percent_of_the_conductance_by_layer_from_the_top": [["TiSi2", 10.5], ["TiSi2", 6.8], ["TiSi2", 6.5], ["TiSi2", 6.4], ["TiSi2", 6.8], ["TiSi2", 7.0], ["TiSi2", 7.1], ["TiSi2", 7.0], ["TiSi2", 6.8], ["TiSi2", 6.2], ["TiSi2", 6.0], ["TiSi2", 6.3], ["TiSi2", 5.8], ["TiSi2", 10.3]], "surface_states": {"about": "States with over three quarters of their weight within 5 Å of the outermost atoms. We haven't tested which of them are topological.", "percent_of_the_conductance": 6, "percent_of_the_atoms_that_lie_there": 37}}, "structure_in_r²SCAN": {"repeat_A": [[4.7607, 0.0, 0.0], [-2.3597, 4.1347, 0.0]], "currents'_directions": {"[1-10]": [1.0, 0.0, 0.0], "[100]": [0.502, 0.865, 0.0]}, "atoms_A": [["Si", 4.844, -5.469, 7.524], ["Si", 4.629, -2.787, 7.524], ["Ti", 2.356, -4.128, 7.51], ["Si", 5.897, -4.794, 9.655], ["Si", 3.575, -3.462, 9.655], ["Ti", 3.536, -6.195, 9.603], ["Si", 5.97, -3.443, 11.78], ["Si", 3.501, -4.814, 11.78], ["Ti", 5.916, -6.196, 11.779], ["Si", 2.334, -2.731, 13.906], ["Si", 7.138, -5.527, 13.906], ["Ti", 4.736, -4.129, 13.898], ["Si", 4.761, -5.523, 16.033], ["Si", 4.711, -2.736, 16.033], ["Ti", 2.356, -4.13, 16.029], ["Si", 5.893, -4.802, 18.162], ["Si", 3.581, -3.46, 18.162], ["Ti", 3.536, -6.199, 18.161], ["Si", 5.962, -3.46, 20.292], ["Si", 3.513, -4.804, 20.292], ["Ti", 5.917, -6.199, 20.292], ["Si", 2.335, -2.738, 22.423], ["Si", 7.143, -5.529, 22.422], ["Ti", 4.739, -4.134, 22.42], ["Si", 4.764, -5.53, 24.551], ["Si", 4.716, -2.738, 24.551], ["Ti", 2.36, -4.134, 24.553], ["Si", 5.897, -4.808, 26.683], ["Si", 3.586, -3.464, 26.682], ["Ti", 3.541, -6.203, 26.683], ["Si", 5.961, -3.466, 28.812], ["Si", 3.52, -4.805, 28.811], ["Ti", 5.921, -6.204, 28.812], ["Si", 2.327, -2.739, 30.936], ["Si", 7.156, -5.533, 30.932], ["Ti", 4.741, -4.136, 30.946], ["Si", 4.767, -5.518, 33.098], ["Si", 4.708, -2.754, 33.072], ["Ti", 2.374, -4.128, 33.07], ["Si", 5.819, -4.621, 35.176], ["Si", 3.634, -3.588, 35.246], ["Ti", 3.459, -6.164, 35.186], ["O", 1.384, 2.14, 36.044]]}, "run_times": ["r²SCAN relaxation of a bulk crystal, in VASP, 2 runs (6 atoms): 101 to 345 s each on 16 vCPUs (AMD EPYC).", "r²SCAN bands of a bulk crystal, in VASP (6 atoms): 865 s on 32 vCPUs (AMD EPYC).", "PBEsol relaxation of a bulk crystal, in VASP, 2 runs (6 atoms): 52 to 232 s each on 16 vCPUs (AMD EPYC).", "PBEsol bands of a bulk crystal, in VASP (6 atoms): 338 s on 32 vCPUs (Intel Xeon).", "RPBE relaxation of a bulk crystal, in VASP, 2 runs (6 atoms): 48 to 154 s each on 16 vCPUs (AMD EPYC).", "RPBE bands of a bulk crystal, in VASP (6 atoms): 447 s on 32 vCPUs (AMD EPYC).", "PBEsol relaxation of a film, in VASP, 10 runs (42 to 43 atoms): 791 to 8,573 s each on 32 vCPUs (AMD EPYC, Intel Xeon).", "r²SCAN relaxation of a film, in VASP, 3 runs (42 to 43 atoms): 7,951 to 20,901 s each on 32 vCPUs (AMD EPYC, Intel Xeon).", "r²SCAN single point of a film, in VASP, 7 runs (42 to 43 atoms): 3,759 to 21,351 s each on 32 vCPUs (AMD EPYC, Intel Xeon).", "r²SCAN bands of a film, in VASP, 2 runs (42 to 43 atoms): 20,759 to 27,977 s each on 32 vCPUs (AMD EPYC, Intel Xeon).", "r²SCAN single point of a bulk crystal, in VASP (6 atoms): 268 s on 16 vCPUs (Intel Xeon).", "PBEsol bands of a film, in VASP, 2 runs (42 to 43 atoms): 7,594 to 9,903 s each on 32 vCPUs (AMD EPYC).", "PBEsol single point of a bulk crystal, in VASP (6 atoms): 182 s on 16 vCPUs (AMD EPYC).", "RPBE bands of a film, in VASP, 2 runs (42 to 43 atoms): 4,923 to 10,730 s each on 32 vCPUs (AMD EPYC).", "RPBE single point of a bulk crystal, in VASP (6 atoms): 209 s on 16 vCPUs (AMD EPYC).", "PBEsol relaxation of a film, in VASP, which ended unfinished (43 atoms): 8,643 s on 32 vCPUs (AMD EPYC).", "relaxation in VASP, with no result as it passed its time limit: 43,204 s on 32 vCPUs (Intel Xeon).", "r²SCAN relaxation of a film, in VASP, which ended unfinished, 2 runs (43 atoms): 5,528 to 13,177 s each on 32 vCPUs (AMD EPYC).", "r²SCAN relaxation of a molecule, in VASP, 2 runs (2 atoms): 24 to 63 s each on 16 vCPUs (AMD EPYC).", "r²SCAN single point of a molecule, in VASP (2 atoms): 34 s on 16 vCPUs (AMD EPYC).", "PBEsol single point of a film, in VASP (42 atoms): 1,782 s on 32 vCPUs (AMD EPYC).", "PBEsol relaxation of a molecule, in VASP, 2 runs (2 atoms): 14 to 30 s each on 16 vCPUs (AMD EPYC).", "PBEsol single point of a molecule, in VASP (2 atoms): 14 s on 16 vCPUs (AMD EPYC).", "RPBE single point of a film, in VASP (42 atoms): 2,797 s on 32 vCPUs (AMD EPYC).", "RPBE relaxation of a molecule, in VASP, 2 runs (2 atoms): 17 to 28 s each on 16 vCPUs (AMD EPYC).", "RPBE single point of a molecule, in VASP (2 atoms): 13 s on 16 vCPUs (AMD EPYC)."]}